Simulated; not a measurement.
{"formula": "Ti2Ir2PdCuAl2", "space_group": "P-4m2", "property": "Mössbauer parameters", "of": {"nucleus": "193Ir"}, "method": {"name": "r²SCAN", "program": "dft", "known_error": "These runs use's own PAW data, which differ from the ground state's."}, "notes": ["Spin–orbit coupling is left out, which can move the gradients at and beside Ir. In our tests it moved some heavy elements' by next to nothing, and Bi's in Bi₂Se₃ by over half."], "structure": {"cell": {"a": 4.328, "c": 6.087}, "sites": [["Ti", "2g", 0, 0.5, 0.2552], ["Ir", "1a", 0, 0, 0], ["Ir", "1c", 0.5, 0.5, 0.5], ["Pd", "1b", 0.5, 0.5, 0], ["Cu", "1d", 0, 0, 0.5], ["Al", "2g", 0, 0.5, 0.7454]], "relaxed_in": "r²SCAN", "starting_structure": "a calculated one from the Open Quantum Materials Database"}, "values": {"sites": {"Ir1": {"isomer_shift_mm_per_s": 1.16, "quadrupole_splitting_mm_per_s": -1.38, "Vzz_1e21_V_per_m2": -8.98, "asymmetry": 0, "Vzz_axis": "along c"}, "Ir2": {"isomer_shift_mm_per_s": 1.41, "quadrupole_splitting_mm_per_s": 1.64, "Vzz_1e21_V_per_m2": 10.6, "asymmetry": 0, "Vzz_axis": "along c"}}, "mean_isomer_shift_mm_per_s": 1.29}, "ground_state": {"method": "r²SCAN", "program": "dft", "energy_above_hull_meV_per_atom": 27, "magnetic_order": "none"}, "notes_on_the_results": {"notes": ["The parameters are for atoms at rest. Velocities are for the γ ray of 73 keV. The splitting has the sign of eQVzz, for the ground level's tabulated quadrupole moment Q of +751 mb (Stone, IAEA, INDC(NDS)-0833, 2021). A site's number counts its element's sites in the structure's order.", "By Löwdin's projections in the DFT code, Ir1's d orbitals hold 8.12 electrons, and dxy + dx²−y² − (dxz + dyz)/2 − dz² is +0.01, with z along the axis of Vzz; Ir2's d orbitals hold 8.10 electrons, and dxy + dx²−y² − (dxz + dyz)/2 − dz² is +0.02, with z along the axis of Vzz. These counts move charge from anions to cations, so they compare only between sites with like neighbours, and to about 0.03 electron. A positive imbalance makes Vzz more positive, but uneven p orbitals, which aren't counted, often outweigh it.", "The isomer shift is against Ir metal, from the density at the nucleus by a straight line that is fitted to the measured shifts of 7 sites. So few sites make the known error itself unsure, and five of them are complex ions, which we calculated in salts of our own choice."]}, "run_times": {"this_property": ["r²SCAN single point with electric field gradients (8 atoms, 3,528 k-points): 2.1 min on 4 vCPUs (Intel Xeon).", "r²SCAN single point with electric field gradients on a coarser k-mesh as a check (8 atoms, 1,694 k-points): 50 s on 4 vCPUs (Intel Xeon).", "r²SCAN single point (8 atoms, 768 k-points): 32 s on 4 vCPUs (AMD EPYC).", "Together these used 14 vCPU-minutes."]}}